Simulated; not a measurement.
{"formula": "Cu2Ga2TeS3", "space_group": "C2", "property": "point defect", "of": {"defect": "Cu vacancy"}, "method": {"name": "HSE06 supercell at one k-point, with the atoms held where r²SCAN left them after a search in PBEsol, and corrected for its size", "program": "VASP 6.6.1, with our DFT code for the band gap and the permittivities, and pydefect 0.10.1 for the correction"}, "notes": ["Charges from +1 to −1 were calculated, in a supercell of 48 atoms whose images lie 10.3 Å apart. There, at one mean-value k-point, away from Γ, VASP relaxed six defect structures with PBEsol, and then, with r²SCAN, the best at each charge that the defect held. A relaxation stops, often at its first step in the second functional, once it is predicted to gain under 4 meV more in the first or 8 meV in the second, and that gain is counted. One that runs out of steps may have up to 50 meV left. The size correction (after Kumagai and Oba) uses a static permittivity of 10.7 to 11.6 by axis.", "A shallow level's depth isn't the hybrid's own, since the model takes its mass and permittivity from the study in r²SCAN.", "The remaining notes are on the crystal's structure and ground state.", "r²SCAN puts Cu's and Ag's filled d levels too high, so such a compound's gap is typically 0.6 to 1.1 eV too narrow, and can close."], "caution": "Some of these results are doubtful; see the notes after them.", "values": {"host_band_gap_eV": 1.77, "stable_charges": [0, -1], "transition_levels": [{"charges": "0/-1", "above_valence_band_eV": 0.05, "below_conduction_band_eV": 1.72, "kind": "shallow acceptor"}]}, "structure": {"cell": {"a": 12.141, "b": 5.484, "c": 5.513, "beta": 116.31}, "sites": [["Cu", "4c", 0.1382, 0, 0.8629], ["Ga", "4c", 0.1301, 0.5417, 0.3961], ["Te", "2a", 0, 0.2593, 0], ["S", "2b", 0, 0.78, 0.5], ["S", "4c", 0.25, 0.2769, 0.746]], "relaxed_in": "r²SCAN", "starting_structure": "a calculated one from the Open Quantum Materials Database"}, "ground_state": {"method": "r²SCAN", "program": "our DFT code", "energy_above_hull_meV_per_atom": 42, "magnetic_order": "none"}, "notes_on_the_results": {"notes": ["VASP then ran HSE06 on two of the defect's structures and on the perfect cell, with the atoms held. Those are the states that were stable in r²SCAN or might become so, and the hybrid hasn't tested any other charge. The valence-band top is the perfect cell's highest level, moved by r²SCAN's step from its k-point to the true top, and the gap of 1.8 eV is HSE06's by our DFT code. These values leave out spin–orbit coupling, which narrows the ground state's gap by 0.02 eV.", "As the Fermi level rises through the gap, the defect's charge goes from 0 to −1. (0/−1) is shallow: no deeper state of its hole was found, and a hydrogen-like model with a calculated band mass of 0.49 free-electron masses binds it by roughly 0.054 eV. No positive state was found to be stable in the gap.", "Counting from the valence-band top, the study from r²SCAN's energies, in the same gap, has (0/−1) shallow, about 0.054 eV from the valence-band top by a hydrogen-like model.", "At a charge of −1, its 3 nearest S (at first 2.31 Å away) move about 0.05 Å outwards, and its nearest Te (at first 2.56 Å away) moves about 0.2 Å inwards.", "In HSE06 some of the charge is in a band at a charge of 0, so that state is left out.", "These further numbers aren't settled. A state at a charge of 0 isn't counted, since some of the charge is in a band. If it is counted, then by HSE06's own states, at 0 and −1, (0/−1) lies 0.03 eV above the valence-band top. The energy of so spread a hole depends on the cell. At its one k-point, the perfect crystal's highest filled level lies 0.23 eV below the valence-band top, and the hole gains up to 0.13 eV by exchange with itself."], "on_the_method": {"known_error": "This sort of defect wasn't checked systematically, but donors' levels deeper than 0.1 eV were 0.3 eV from measured ones on average, and anion vacancies' 0.5 eV."}}, "run_times": {"this_property": ["Our DFT code, r²SCAN single point (8 atoms, 60 k-points): 8 s on 4 vCPUs (AMD EPYC).", "Our DFT code, HSE06 single point with band energies (8 atoms, 5×5×5 k-mesh, bands at 3 k-points): 2.5 min on 16 vCPUs (AMD EPYC).", "Our DFT code, r²SCAN single point with band energies (8 atoms, 128 k-points, bands at 4 k-points): 13 s on 4 vCPUs (AMD EPYC).", "Our DFT code, r²SCAN DFPT Γ-point phonons, permittivity and Born charges with their ground state (8 atoms, 128 k-points, 432-point k-mesh for the density and further k-points of its own for the field's response): 2.4 min on 16 vCPUs (AMD EPYC).", "pydefect, finite-size charge corrections, 6 runs: 2 to 3 s each on 4 vCPUs (AMD EPYC), summing to 13 s.", "Its runs, timed or not, include those on the perfect crystal, and the semilocal search for the defect's structures."]}}